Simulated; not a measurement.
{"formula": "VWRuPt", "space_group": "Pmmm", "property": "Mössbauer parameters", "of": {"nucleus": "99Ru"}, "method": {"name": "r²SCAN", "program": "dft", "known_error": "In our tests its isomer shifts missed 11 measured ones by 0.06 mm/s on average, of a range of 1.9."}, "notes": ["The parameters are for atoms at rest. Velocities are for the γ ray of 89.4 keV. The coupling is eQVzz, for the excited level's tabulated quadrupole moment Q of +231 mb (Stone, IAEA, INDC(NDS)-0833, 2021).", "The isomer shift is against Ru metal, from the density at the nucleus by a straight line that is fitted to the measured shifts of 11 sites. Four of those are complex ions, which we calculated in salts of our own choice. We haven't compared this nucleus's calculated couplings with measured ones.", "Spin–orbit coupling is left out, which can move the gradients at and beside W and Pt. In our tests it moved some heavy elements' by next to nothing, and Bi's in Bi₂Se₃ by over half.", "Where the asymmetry is near 1, the signs and Vzz's axis say little."], "structure": {"cell": {"a": 3.814, "b": 3.819, "c": 3.934}, "sites": [["V", "1a", 0, 0, 0], ["W", "1d", 0.5, 0, 0.5], ["Ru", "1g", 0, 0.5, 0.5], ["Pt", "1f", 0.5, 0.5, 0]], "relaxed_in": "r²SCAN", "starting_structure": "a calculated one from the Alexandria database"}, "values": {"sites": {"Ru": {"isomer_shift_mm_per_s": -0.04, "quadrupole_coupling_mm_per_s": 0.09, "Vzz_1e21_V_per_m2": 1.16, "asymmetry": 0.81, "Vzz_axis": "along b"}}}, "ground_state": {"method": "r²SCAN", "program": "dft", "energy_above_hull_meV_per_atom": 84, "magnetic_order": "none"}, "notes_on_the_results": {"notes": ["By Löwdin's projections, Ru's d orbitals hold 7.34 electrons, and dxy + dx²−y² − (dxz + dyz)/2 − dz² is −0.02, with z along the axis of Vzz. These counts move charge from anions to cations, so they compare only between sites with like neighbours, and to about 0.03 electron. A positive imbalance makes Vzz more positive, but uneven p orbitals, which aren't counted, often outweigh it."]}, "run_times": {"this_property": ["r²SCAN single point with electric field gradients, 2 runs (4 atoms): 14 s (6,750 k-points) and 33 s (16,800 k-points) on 16 vCPUs (AMD EPYC).", "r²SCAN single point (4 atoms, 3,718 k-points): 34 s on 4 vCPUs (AMD EPYC).", "Together these used 15 vCPU-minutes."]}}